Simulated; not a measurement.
{"series": "Loss of SMe from P(SMe)Z2 as a radical, in the gas", "what_changes": "the ligand Z, which stays", "about": "These values are gathered from the members' own records, and the series may have further members that aren't given here. A pair of members is compared in the methods that have both. The methods disagree on it if two put it in opposite orders, each by more than any stated margin, and it's otherwise too close to tell if one is within that margin. Signs are counted likewise. A percentage is null where the mean size is within the margin. Agreement between methods doesn't show that they're right.", "quantities": [{"quantity": "the reaction's enthalpy at 298 K, in kJ/mol", "methods_and_checks": ["Single points, in Gaussian bases, on PBE0-D3(BJ) structures, with shared vibrational and spin–orbit terms. CCSD(T) is in a triple-zeta basis, with MP2's correction to quadruple zeta. A member may never have been made. The check that follows covers only the members that are marked as within it. On 36 measured main-group bond enthalpies (nearly all to H, halogens or alkyls, and none of them to Ga or In), ωB97M-V is off by a mean of 10 kJ/mol (3.1%), and passes the marks that were set beforehand."], "members": [{"member": "PH2(SMe) (Z = H)", "ωB97M-V": 271.0, "PBE0-D3(BJ)": 265.6, "r²SCAN-D4": 255.5, "ωB97M(2)": 270.3, "CCSD(T)": 261.5}, {"member": "PMe2(SMe) (Z = Me)", "ωB97M-V": 281.6, "PBE0-D3(BJ)": 274.0, "r²SCAN-D4": 264.7, "ωB97M(2)": 282.9, "CCSD(T)": 275.5}, {"member": "PCl2(SMe) (Z = Cl)", "ωB97M-V": 260.9, "PBE0-D3(BJ)": 254.8, "r²SCAN-D4": 247.6, "ωB97M(2)": 262.2, "CCSD(T)": 255.7}, {"member": "P(SMe)3 (Z = SMe, methanethiolato)", "ωB97M-V": 257.0, "PBE0-D3(BJ)": 251.9, "r²SCAN-D4": 241.4, "ωB97M(2)": 258.9, "CCSD(T)": 252.3}], "agreement": {"margin": 4.0, "all methods": {"on_each_member's_sign": {"agree": 4, "disagree": 0}, "on_each_pair's_order": {"agree": 5, "disagree": 0, "too_close_to_tell": 1}}, "PBE0-D3(BJ) against ωB97M-V": {"on_each_member's_sign": {"agree": 4, "disagree": 0}, "on_each_pair's_order": {"agree": 5, "disagree": 0, "too_close_to_tell": 1}, "mean_difference": -6.05, "mean_absolute_difference_as_percent_of_the_mean_size": 2.3, "mean_absolute_difference_in_changes_between_members_as_percent_of_their_mean_size": 9.8}, "r²SCAN-D4 against ωB97M-V": {"on_each_member's_sign": {"agree": 4, "disagree": 0}, "on_each_pair's_order": {"agree": 5, "disagree": 0, "too_close_to_tell": 1}, "mean_difference": -15.3, "mean_absolute_difference_as_percent_of_the_mean_size": 5.7, "mean_absolute_difference_in_changes_between_members_as_percent_of_their_mean_size": 13.0}, "ωB97M(2) against ωB97M-V": {"on_each_member's_sign": {"agree": 4, "disagree": 0}, "on_each_pair's_order": {"agree": 5, "disagree": 0, "too_close_to_tell": 1}, "mean_difference": 0.95, "mean_absolute_difference_as_percent_of_the_mean_size": 0.5, "mean_absolute_difference_in_changes_between_members_as_percent_of_their_mean_size": 9.3}, "CCSD(T) against ωB97M-V": {"on_each_member's_sign": {"agree": 4, "disagree": 0}, "on_each_pair's_order": {"agree": 5, "disagree": 0, "too_close_to_tell": 1}, "mean_difference": -6.38, "mean_absolute_difference_as_percent_of_the_mean_size": 2.4, "mean_absolute_difference_in_changes_between_members_as_percent_of_their_mean_size": 18.2}}}, {"quantity": "the length of the bond that breaks, in Å", "methods_and_checks": ["Relaxed in PBE0-D3(BJ), in the DFT code. On 33 measured gas-phase bond lengths, PBE0-D3(BJ) is off by a mean of 0.009 Å (0.5%), and passes the marks that were set beforehand."], "members": [{"member": "PH2(SMe) (Z = H)", "PBE0-D3(BJ)": 2.095}, {"member": "PMe2(SMe) (Z = Me)", "PBE0-D3(BJ)": 2.112}, {"member": "PCl2(SMe) (Z = Cl)", "PBE0-D3(BJ)": 2.079}, {"member": "P(SMe)3 (Z = SMe, methanethiolato)", "PBE0-D3(BJ)": 2.114}]}]}